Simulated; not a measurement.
{"formula": "Ca6Au5Zn", "space_group": "Immm", "property": "orbital make-up of the electronic states", "method": {"name": "r²SCAN, with Löwdin's projections of the states", "program": "our DFT code", "known_error": "In our tests on 61 crystals, our DFT code and VASP agreed within 0.05 eV on a centre and 1 point on a share nine times in ten, but another choice of orbitals often changes a share by 10 to 60% of itself, and typically moves a centre by 0.1 eV, or by 0.3 for an early metal's d and 0.7 for a metal's p."}, "notes": ["Our DFT code projects the states on free atoms' orbitals, made orthogonal by Löwdin's method, and our own script averages over energy, so counts and shares are approximate.", "A shell's centre is the mean energy of the middle 80% of its filled states, over all its element's atoms, and its marks are the means around their 10% and 90% points. Its count includes its share of the bonds, so a formally empty shell has one too.", "In our tests against measurement (in arXiv:1505.05245 and arXiv:2007.11150), r²SCAN put the d states of Zn and Cd 1.6 to 3.2 eV too high.", "Energies are from the Fermi level, and states are counted down to −12 eV, or −17 for Zn 3d. A shell may have gaps between its marks, so its centre is a mean and needn't be a level. Weight in a distant band can pull a mark far out, and the centre too.", "Densities of states are of both spins, and are converged to about 5%, except beside narrow peaks and in dips. Those at the Fermi level are averaged over about 0.1 eV, so beside a steep edge they take in its tail.", "The empty d shell of Ca is projected on for the shares, and not for the counts.", "The d shell of Ca is wide enough to take in part of the neighbours' states, so its weight at the Fermi level can be too high.", "These states are calculated without spin–orbit coupling, which would split Au 5d."], "caution": "Some of these results are doubtful; see the notes after them.", "structure": {"cell": {"a": 5.113, "b": 7.204, "c": 15.329}, "sites": [["Ca", "4g", 0, 0.2462, 0], ["Ca", "8l", 0, 0.2517, 0.3317], ["Au", "2b", 0, 0.5, 0.5], ["Au", "4i", 0, 0, 0.1674], ["Au", "4j", 0.5, 0, 0.3392], ["Zn", "2c", 0.5, 0.5, 0]], "relaxed_in": "r²SCAN", "starting_structure": "a calculated one from the Alexandria database"}, "values": {"filled_shells": {"Au 5d": {"electrons_per_atom": 9.9, "centre_eV": -4.7, "lower_mark_eV": -5.2, "upper_mark_eV": -4.1}, "Zn 3d": {"electrons_per_atom": 10.0, "centre_eV": -7.33, "lower_mark_eV": -7.4, "upper_mark_eV": -7.3}}, "states_at_the_fermi_level_per_eV_per_atom": 0.69, "mean_states_per_eV_per_atom_in_ranges_from_the_fermi_level": {"−1.5 to 0 eV": 0.35, "−0.3 to 0 eV": 0.71, "0 to 0.3 eV": 0.61, "0 to 1.5 eV": 0.52}, "shares_at_the_fermi_level_percent": {"Ca 3d": 48, "Au 5d": 3, "the rest": 49}, "states_at_the_fermi_level_per_eV_per_atom_of_its_element": {"Ca 3d": 0.65, "Au 5d": 0.051, "Zn 3d": 0.006}}, "ground_state": {"method": "r²SCAN", "program": "our DFT code", "energy_above_hull_meV_per_atom": 50, "magnetic_order": "none"}, "notes_on_the_results": {"notes": ["Within 1.5 eV of the Fermi level the density of states, per eV and atom and averaged over about 0.1 eV, is highest (0.72) at −0.10 eV. Within 1.5 eV of the Fermi level it is lowest (0.14) at the lower end of that range.", "The rest of the states lies in shells that aren't named, such as most elements' outer s, or in no orbital, as between the atoms. At the Fermi level it is so large that the named shells are a poor description. Most metals' empty p shells aren't projected on, so their neighbours' counts and shares take in part of that weight.", "The remaining notes are on the crystal's structure and ground state.", "The crystal's relaxation began in space group C2/m with 12 atoms in the primitive cell, and ended within 0.03 Å of the higher symmetry of space group Immm."]}, "run_times": {"this_property": ["Our DFT code, r²SCAN single point with density of states, 2 runs (12 atoms, 8×8×8 k-mesh, 14×14×14 k-mesh for the density of states): 71 to 75 s each on 16 vCPUs (AMD EPYC).", "Of these, the runs added for the analysis of the shells (methods run: r²SCAN) used 20 vCPU-minutes.", "Of these, the runs added for the analysis of the Fermi level (methods run: r²SCAN) used 19 vCPU-minutes.", "A calculation may also rest on runs that weren't added for it."]}}